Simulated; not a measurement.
{"formula": "CuReCl6", "space_group": "C2/m", "property": "band gap", "method": {"name": "HSE06, without phonons or spin–orbit coupling", "program": "dft", "known_error": "In our tests on 44 magnetic insulators of 3d metals, HSE06 missed the measured gap, mostly an edge of absorption, by 0.7 eV on average, and was usually too wide."}, "notes": ["The least direct gap is taken within one spin.", "HSE06's band edges were sought on its k-mesh, at points where the ground state's bands lie at or near their edges, and where its own levels pointed to a narrower gap. So a place that symmetry doesn't fix is usually taken from those bands, and is only rough.", "HSE06 with spin–orbit coupling isn't set up here for magnets.", "Spin–orbit coupling, which is left out, may change this gap.", "Coordinates of k are in the reciprocal axes of the conventional cell.", "The remaining notes are on the crystal's structure and ground state.", "r²SCAN binds monovalent Cu in halides too weakly against divalent Cu and the metal, by 0.3 to 0.5 eV for each Cu atom in our tests against measurement. So it makes the real CuCl, CuBr and CuI unstable, and halides with less Cu too stable.", "Without a U, r²SCAN+rVV10 can turn an insulating oxide or halide with moments into a metal.", "The magnetic orders were compared without spin–orbit coupling, which is strong on Re, and can change which is lowest.", "r²SCAN+rVV10 can give a metal moments that are too large, or that the real one lacks, and can choose the wrong order."], "caution": "The crystal's structure or ground state is in some doubt; see the notes after the results.", "values": {"band_gap_eV": 1.21, "gap_type": "indirect", "valence_top_at": "zone-boundary point k = (0.5, 0.5, 0)", "conduction_bottom_at": "zone-boundary point k = (0, 1, 0.5)", "least_direct_gap_eV": 1.5, "least_direct_gap_at": "near k = (0.37, 0.03, 0.17)", "band_gap_with_spin_orbit_eV": null}, "structure": {"cell": {"a": 6.152, "b": 10.418, "c": 6.002, "beta": 83.42}, "sites": [["Cu", "2a", 0, 0, 0], ["Re", "2c", 0, 0, 0.5], ["Cl", "4i", 0.3271, 0, 0.2604], ["Cl", "8j", 0.1375, 0.1539, 0.7371]], "relaxed_in": "r²SCAN+rVV10", "starting_structure": "a calculated one from the Alexandria database"}, "ground_state": {"method": "r²SCAN+rVV10", "program": "dft", "energy_above_hull_meV_per_atom": 32, "band_gap_eV": 0.0, "band_gap_with_spin_orbit_eV": 0.0, "magnetic_order": "ferrimagnetic", "kind_of_order_is_decided_in_this_method": false}, "notes_on_the_results": {"notes": ["Both edges belong to the majority spin.", "The structure was relaxed as a metal's, since r²SCAN+rVV10 leaves it no gap.", "The remaining notes are on the crystal's structure and ground state.", "The magnetic order is undecided, since an order that lay near or below parallel spins in rougher runs has no final run on this structure.", "The gap depends on the magnetic order: on the k-points of the final runs in r²SCAN+rVV10, an order with opposed spins at +11.1 meV per Re has a gap of about 0.3 eV, where the given order has none."]}, "run_times": {"this_property": ["HSE06 single point with band energies (8 atoms, 120 k-points, bands at 8 k-points, spin-polarised): 88 s on 16 vCPUs (Intel Xeon)."]}}